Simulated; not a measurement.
{"formula": "CuClF2", "space_group": "P-1", "property": "effective masses", "method": {"name": "r²SCAN+rVV10 without spin–orbit coupling or phonons, as the bare bands' conductivity masses, averaged over each edge's carriers at 300 K", "program": "The DFT code and BoltzTraP2 26.3.1"}, "notes": ["A carrier's mass is the harmonic mean over directions.", "The distance to the next band is the least at one k-point, among the states within 0.1 eV of the edge.", "A density-of-states mass is that of one band with both spins which would hold as many carriers.", "The moments are held in their order, which a real crystal may have lost at 300 K. Another order, even of nearly the same energy, can halve or double a heavy mass.", "Values are capped at 50 mₑ. A heavier mass is only rough, and the interpolation's noise can make it far too light.", "Coordinates of k are in the reciprocal axes of the conventional cell.", "The remaining notes are on the crystal's structure and ground state.", "Without a U, the gap in r²SCAN+rVV10 of a compound with moments on an open d shell can be several times too narrow.", "r²SCAN+rVV10 can choose the wrong magnetic order, or give one to a crystal that really has none."], "caution": "Some of these results are doubtful; see the notes after them.", "structure": {"cell": {"a": 3.462, "b": 5.223, "c": 7.409, "alpha": 90.88, "beta": 100, "gamma": 100.01}, "sites": [["Cu", "2i", 0.2504, 0.2495, 0.4982], ["Cl", "2i", 0.1175, 0.189, 0.0107], ["F", "2i", 0.2512, 0.5631, 0.3712], ["F", "2i", 0.2534, 0.9375, 0.627]], "relaxed_in": "r²SCAN+rVV10", "starting_structure": "a calculated one from the Alexandria database"}, "values": {"electron_mass_mₑ": 15, "electron_masses_by_direction_mₑ": {"at 3° from [110]": 7.2, "at 21° from [101]": 23, "at 13° from [1−1−1]": "over 50"}, "electron_mass_within_layers_mₑ": 12, "electron_density_of_states_mass_mₑ": 12, "effective_density_of_conduction_states_at_300_K_per_cm3": 1e+21, "conduction_bottom_at": "near k = (−0.14, 0.46, 0.51)", "distance_to_the_next_conduction_band_of_its_spin_eV": 0.0, "distance_to_the_conduction_bottom_of_the_other_spin_eV": 0.89, "hole_mass_mₑ": 2.1, "hole_masses_by_direction_mₑ": {"at 5° from a": 1.1, "at 5° from the normal to the ac plane": 2.0, "normal to the ab plane": "over 50"}, "hole_mass_within_layers_mₑ": 1.4, "hole_density_of_states_mass_mₑ": 3.7, "effective_density_of_valence_states_at_300_K_per_cm3": 1.8e+20, "valence_top_at": "zone-boundary point k = (0, 0.5, −0.5)", "distance_to_the_next_valence_band_of_its_spin_eV": 0.54, "distance_to_the_valence_top_of_the_other_spin_eV": 0.01}, "ground_state": {"method": "r²SCAN+rVV10", "program": "dft", "energy_above_hull_meV_per_atom": 92, "magnetic_order": "ferromagnetic", "kind_of_order_is_decided_in_this_method": false}, "notes_on_the_results": {"notes": ["Electrons, whose edge lies at a point near k = (−0.14, 0.46, 0.51): 7.19 mₑ at 3° from [110], 23.4 at 21° from [101] and 74 at 13° from [1−1−1], with a harmonic mean of 15.4. Within the layers the mass runs from 7.20 mₑ at 2° from [110] to 41.6 at 25° from a, with a harmonic mean of 12.3. Their density-of-states mass, that of one band with both spins which would hold as many carriers as all their valleys do, is 12.0 mₑ. At the edge's own wavevector, the next band of its spin lies 0.19 eV higher. Among the states within 0.1 eV of the edge, that vertical distance falls to zero. The other spin's edge lies about 0.89 eV higher.", "Holes, whose edge lies at the zone-boundary point k = (0, 0.5, −0.5): 1.05 mₑ at 5° from a, 2.03 at 5° from the normal to the ac plane and 2500 normal to the ab plane, with a harmonic mean of 2.08. Within the layers the mass runs from 1.05 mₑ at 5° from a to 2.03 at 5° from the normal to the ac plane, with a harmonic mean of 1.39. Their density-of-states mass, that of one band with both spins which would hold as many carriers as all their valleys do, is 3.68 mₑ. At the edge's own wavevector, the next band of its spin lies 0.70 eV lower. Among the states within 0.1 eV of the edge, that vertical distance falls to about 0.54 eV. The other spin's edge lies about 0.01 eV lower.", "HSE06 puts the conduction bottom at zone-boundary point k = (0, 0.5, −0.5), so the electrons' masses may differ from these.", "The gap of these bands, 1.02 eV, is well under HSE06's, 3.01, but HSE06 can overstate the gaps of such compounds, so either may be the nearer.", "The remaining notes are on the crystal's structure and ground state.", "The crystal's relaxation began in space group P1 with 8 atoms in the primitive cell, and ended within 0.03 Å of the higher symmetry of space group P-1.", "The magnetic order is undecided, since the lowest states are too close to rank with confidence.", "The gap depends on the order: in r²SCAN+rVV10 and on the same k-points, another state, with opposed spins and no net moment, has a gap that is 0.06 eV wider."], "on_the_method": {"known_error": "We have no test on magnets or on bands as narrow as its electrons', whose masses depend strongly on the functional, and whose real carriers often hop as small polarons."}}, "run_times": {"this_property": ["r²SCAN+rVV10 single point with band energies, 6 runs (8 atoms, 352 k-points, spin-polarised): from 26 s (bands at 218 k-points) to 84 s (bands at 313 k-points) on 16 vCPUs (Intel Xeon), summing to 4.8 min.", "BoltzTraP2, band interpolation and Boltzmann transport (8 atoms, 4 bands, 759 irreducible k-points): 16 s on 4 vCPUs (AMD EPYC).", "Together these used 77 vCPU-minutes."]}}